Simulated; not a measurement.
{"formula": "La12ZrCo7", "space_group": "R-3", "property": "relaxed structure and formation energy", "method": {"name": "r²SCAN", "program": "dft", "known_error": "On magnetic metals in our tests, it missed measured formation enthalpies by 0.08 eV per atom and volumes by 2% on average. Its competing phases and elements may have used any of our builds. Put on one zero, their energies agreed within 0.13 meV per atom in nine of ten, but about one magnetic run in fifty ended in another state."}, "notes": ["A learned potential took the relaxation's first steps, and DFT finished it. No distortion of lower symmetry was looked for, except any that an order of spins or orbitals brings, so the crystal may be unstable against one.", "The hull is built from a list of measured and predicted phases of these elements, in the same method. Most of those were relaxed by a learned potential and then loosely by DFT, which in a few left the potential's cell as it was.", "In our tests the cohesive energies of 22 transition metals missed by 0.4 eV per atom on average, and a compound carries its elements' errors in proportion.", "The states at the Fermi level are averaged over about 0.1 eV.", "A label such as La1 counts that element's sites, in the structure's order.", "Our list of phases has no other structure of this formula, so none was compared.", "r²SCAN puts the magnetic metals Cr, Fe and Co too low in energy beside many of their compounds, so one that has been made can seem unstable, most of all where that element is among its competing phases. In our tests, the formation energies of CoSb, Co₂P, Zr₂Co, HfCo₂, FeGe, FeSi and Cr₃Si lay about 0.1 to 0.2 eV per atom above measured ones, but those of Pt's alloys with Cr or Fe (CrPt₃, FePt, FePt₃ and Fe₃Pt) lay about as far below."], "caution": "Some of these results are doubtful; see the notes after them.", "structure": {"cell": {"a": 14.669, "c": 8.999}, "sites": [["La", "18f", -0.0037, 0.4284, 0.3375], ["La", "18f", 0.0465, 0.1645, 0.2958], ["Zr", "3a", 0, 0, 0], ["Co", "3b", 0, 0, 0.5], ["Co", "18f", 0.0464, 0.1824, 0.9028]], "relaxed_in": "r²SCAN", "before_relaxation": {"source": "a calculated one from the Alexandria database", "space_group": "R-3", "cell": {"a": 14.707, "c": 8.976}, "sites": [["La", "18f", 0.0003, 0.429, 0.3359], ["La", "18f", 0.0445, 0.165, 0.2949], ["Zr", "3a", 0, 0, 0], ["Co", "3b", 0, 0, 0.5], ["Co", "18f", 0.0454, 0.1832, 0.9024]]}}, "values": {"formation_energy_eV_per_atom": 0.031, "energy_above_hull_meV_per_atom": 117, "cohesive_energy_eV_per_atom": 4.27, "band_gap_eV": 0.0, "states_at_fermi_level_per_eV_per_atom": 0.99, "unenhanced_sommerfeld_coefficient_mJ_per_K2_per_mol_of_atoms": 2.33, "density_g_per_cm3": 6.45, "volume_Å3_per_atom": 27.95, "magnetic_order": "antiferromagnetic", "kind_of_order_is_decided_in_this_method": true, "net_moment_μB_per_formula_unit": 0.0, "dimensions_of_bonding": 3, "is_polar": false, "nearest_neighbours_Å": {"Zr–Co": 2.56, "La–Co": 2.65}, "neighbours": {"La1": "3 Co (1 at 2.65, 1 at 2.70 and 1 at 2.89 Å) and 7 La at 3.57 to 3.88 Å", "La2": "3 Co (1 at 2.83, 1 at 2.86 and 1 at 2.95 Å), 1 Zr at 3.42 Å and 6 La at 3.73 to 3.85 Å [1 more Co at 3.55 Å]", "Zr": "6 Co at 2.56 Å and 6 La at 3.42 Å [distorted icosahedron]", "Co1": "6 La at 2.83 Å [octahedron, angles 82 to 98°]", "Co2": "1 Zr at 2.56 Å, 5 La at 2.65 to 2.95 Å and 2 Co at 2.98 Å"}, "lowest_mixture_of_other_formulas": [{"formula": "La4Co", "space_group": "I4_1/amd", "share_of_atoms": 0.736, "formation_energy_eV_per_atom": -0.05, "structure_is_from": "Alexandria"}, {"formula": "Zr6Co23", "space_group": "Fm-3m", "share_of_atoms": 0.242, "formation_energy_eV_per_atom": -0.195, "structure_is_from": "the Materials Project"}, {"formula": "LaCo", "space_group": "P6_3/mmc", "share_of_atoms": 0.022, "formation_energy_eV_per_atom": -0.07, "structure_is_from": "our own calculations"}], "energy_above_that_mixture_meV_per_atom": 117}, "notes_on_the_results": {"notes": ["The formation energy is relative to double hcp La, ω-Zr (lower in r²SCAN than its usual form) and ferromagnetic fcc Co (lower in r²SCAN than its usual form).", "DFT often gives a metal weak moments that the real one lacks, so this one's may not be real."]}, "run_times": {"relaxation_and_ground_state": ["The learned potential PET-OMat, first guess at the structure, which DFT may not use (20 atoms): 9 s on 4 vCPUs (AMD EPYC).", "r²SCAN single point, 2 runs (20 atoms): 19 s (4×4×4 k-mesh, light settings) and 63 s (3×3×3 k-mesh, spin-polarised) on 4 vCPUs (AMD EPYC).", "r²SCAN single point, 6 runs (spin-polarised): from 33 s (20 atoms, 4×4×4 k-mesh, light settings) to 3.0 min (40 atoms, 100 k-points) on 16 vCPUs, summing to 13 min.", "r²SCAN relaxation (20 atoms, 80 k-points, spin-polarised, 6 steps): 76 s on 16 vCPUs (AMD EPYC).", "r²SCAN single point with band energies (40 atoms, 100 k-points, bands at 53 k-points, spin-polarised): 6.0 min on 16 vCPUs (AMD EPYC).", "Together these used 5.4 vCPU-hours."]}}